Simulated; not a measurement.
{"formula": "Ca2Al2O5", "space_group": "Ima2", "property": "point defect", "of": {"defect": "La on Ca's site"}, "method": {"name": "r²SCAN supercell at one k-point, searched from several starting structures in PBEsol, corrected for its size, and set against HSE06's band edges, with the energies of the states that are stable or nearly so from a larger supercell of 216 atoms", "program": "VASP 6.6.1, with our DFT code for the band edges and the permittivity, and pydefect 0.10.1 for the correction", "known_error": "Twenty donors' levels were 0.15 eV from measured ones on average, but the seven deeper than 0.1 eV were 0.4 off and the worst 1.4; formation energies were 0.5 eV off for Schottky and Frenkel pairs, nearly all in halides, and a like calculation of neutral oxygen vacancies was 0.8 eV off; those tests had no larger supercell."}, "notes": ["Charges from +1 to −3 were calculated, in a supercell of 90 atoms whose images lie 11.0 Å apart. There, at one mean-value k-point, away from Γ, VASP relaxed 43 defect structures with PBEsol, and then, with r²SCAN, the best at each charge that the defect held. A relaxation stops, often at its first step in the second functional, once it is predicted to gain under 4 meV more in the first or 8 meV in the second, and that gain is counted. One that runs out of steps may have up to 50 meV left. The size correction (after Kumagai and Oba) uses a static permittivity of 9.8 to 14.3 by axis.", "Where La has a partly filled d or f shell, its levels are less sure, since r²SCAN misplaces such a shell.", "This La has its usual valence at a charge of +1, so at −2 the last electrons may be trapped on the host's atoms beside it. Only the nearest neighbours are listed, so longer bonds may be left out. HSE06 often makes so wide a gap too narrow, by a few tenths of an eV or, in the widest, by over 2 eV, so levels may lie further from one edge or both than is given, and one just inside the true gap may be missed. The edges' error also passes into the formation energies of charged states, and of those with a shallow or localised carrier.", "The remaining notes are on the crystal's structure and ground state.", "The measured crystal that matches it was made under high pressure, and may be only metastable at normal pressure.", "The gap in r²SCAN is typically 20 to 30% too narrow, by our tests."], "caution": "Some of these results are doubtful; see the notes after them.", "structure": {"cell": {"a": 14.374, "b": 5.404, "c": 5.228}, "sites": [["Ca", "8c", 0.1074, 0.0245, 0], ["Al", "4a", 0, 0, 0.4936], ["Al", "4b", 0.25, 0.5744, 0.0427], ["O", "4b", 0.25, 0.6365, 0.3791], ["O", "8c", 0.0104, 0.7477, 0.2447], ["O", "8c", 0.1412, 0.0562, 0.4792]], "relaxed_in": "r²SCAN", "starting_structure": "a measured one from the Crystallography Open Database"}, "values": {"host_band_gap_eV": 5.3, "stable_charges": [1, 0], "further_charges_may_be_stable": true, "transition_levels": [{"charges": "+1/0", "above_valence_band_eV": null, "below_conduction_band_eV": null}], "formation_energy_with_fermi_level_at_valence_band_top_eV": {"+1": -2.93, "0": null}, "formation_energy_with_fermi_level_in_mid_gap_eV": -0.28, "growth_for_these_energies": {"favours_the_defect": "most", "chemical_potentials_from_elements_at_0_K_eV": {"La": -1.37, "Ca": -0.93}, "in_equilibrium_with": ["solid CaO from the Materials Project", "solid LaAl₃ from the Materials Project", "solid LaAlO₃ from the Materials Project"]}, "unpaired_electrons": {"+1": 0, "0": 1}}, "ground_state": {"method": "r²SCAN", "program": "our DFT code", "energy_above_hull_meV_per_atom": 0, "magnetic_order": "none"}, "notes_on_the_results": {"notes": ["Aligned by the mean electrostatic potential, HSE06's valence-band top lies 0.80 eV below r²SCAN's, and its conduction-band bottom 0.18 eV above r²SCAN's, whose gap is 4.33 eV with the supercell's settings. Unless it is said below, a deep level stays put while those edges move, so its depth changes by that edge's shift.", "With r²SCAN, VASP also relaxed the states that are stable or nearly so in a larger supercell, of 216 atoms whose images lie 14.4 Å apart, and corrected them likewise. That changed their energies by −0.02 eV at +1, 0.00 eV at 0 with the electron trapped, +0.04 eV at −1, +0.13 eV at −2 and +0.13 eV at −3. The results include those changes, while the structures, the relaxation that follows a capture and any other state's energy are the first cell's. Counting from the valence-band top, the first cell alone gave (+1/0) at 4.18 eV; (0/−2) unsettled at 5.11 eV. Not all of that is settled.", "At a charge of +1, it has 8 O at 2.39 to 2.67 Å, where Ca had 8 O at 2.32 to 2.77 Å. At a charge of −2, with one unpaired electron, it has 8 O at 2.39 to 2.79 Å, where Ca had 8 O at 2.32 to 2.77 Å. At a charge of 0 the defect has the localised electron. 28% of its orbital is on one La, with 27% in all on two O, 10% on one Al and 7% on one Ca, up to 4.4 Å away. The La's 9 bonds to O, of 2.39 to 3.03 Å, lengthen by between 0.01 and 0.14 Å.", "The following capture's numbers are only for information, and aren't settled, since the energy of one of its two charges isn't. At a charge of 0 the defect can capture a hole from the valence-band top, which frees 4.21 eV. The atoms then move, by 3.0 amu^½ Å in mass-weighted distance, and give 1.69 eV to phonons, so the emission peaks at 2.52 eV. Of that relaxation, 0.44 eV is the correction for the cell's size, mostly for the ions' polarisation beyond it. The motion and its forces are only those within the cell. By the forces that set off that motion, the phonons' mean energy is 59 meV, and so the Huang–Rhys factor is 28. That makes the band 0.74 eV wide at half its height in the cold, and 0.82 eV at 300 K. The two states' parabolas cross 0.94 eV up, which is the classical barrier to capture without light. Any error in HSE06's gap passes into these energies.", "At a charge of 0 the electron settles on La, whose empty 4f levels r²SCAN puts too low, so that charge's energy and levels aren't settled. At a charge of −2, but for the move of the conduction-band bottom to HSE06's, electrons are bound hardly more deeply than in the perfect crystal, if at all, and may lie on the host. So that charge isn't counted. Whether a charge more negative than 0 is stable isn't known, since that turns on an energy that this method can't give.", "These numbers aren't settled, and are only for information. With the Fermi level at the valence-band top, the formation energy came out at 1.28 eV at a charge of 0, 6.46 eV at −1, 11.62 eV at −2 and 16.99 eV at −3. A localised carrier's energy is from an orbital of the distorted cell without it, and moves with its band edge from r²SCAN to HSE06. Counted from the valence-band top, the runs put the level (+1/0) at 4.21 eV and the level (0/−2) at 5.17 eV.", "O₂ is taken as no richer than at 1000 K and 1 bar, and all else is at 0 K. With the Fermi level less than 2.93 eV above the valence-band top its energy is below zero, so it would form until it had pushed the Fermi level back."]}, "run_times": {"this_property": ["Our DFT code, r²SCAN single point (18 atoms, 72 k-points): 12 s on 4 vCPUs (AMD EPYC).", "Our DFT code, HSE06 single point with band energies (18 atoms, 32 k-points, bands at 2 k-points): 44 s on 16 vCPUs (AMD EPYC).", "Our DFT code, r²SCAN single point with band energies (18 atoms, 128 k-points, bands at 4 k-points): 16 s on 4 vCPUs (AMD EPYC).", "Our DFT code, r²SCAN DFPT Γ-point phonons, permittivity and Born charges with their ground state (18 atoms, 72 k-points, further k-points of its own for the field's response): 36 s on 16 vCPUs (AMD EPYC).", "pydefect, finite-size charge corrections, 57 runs: 2 to 4 s each on 4 vCPUs (AMD EPYC), summing to 2.7 min.", "Its runs, timed or not, include those on the perfect crystal, and any on an element, but not those behind its hull of competing phases."]}}